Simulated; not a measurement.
{"formula": "ZnSe", "space_group": "R3m", "property": "Bader charges", "method": {"name": "r²SCAN, with Bader's analysis of the density", "program": "our DFT code", "known_error": "In our tests on over 100 crystals, our DFT code's and VASP's mean charges of an element differed by 0.01 e in the median, and by about 0.3 e at most, in perchlorates, where our DFT code's match a calculation with all the electrons."}, "notes": ["A Bader charge is not an oxidation state: in a salt it's usually smaller, and in an alloy it also counts how the atoms share the space.", "Our own script averages the atoms' charges, and gives any maximum of the density on a bond between two like atoms of a non-metal or metalloid to those atoms.", "The remaining notes are on the crystal's structure and ground state.", "The gap in r²SCAN is typically 20 to 30% too narrow, by our tests."], "structure": {"cell": {"a": 4.002, "c": 29.531}, "sites": [["Zn", "3a", 0, 0, 0], ["Zn", "3a", 0, 0, 0.2224], ["Zn", "3a", 0, 0, 0.4446], ["Se", "3a", 0, 0, 0.0833], ["Se", "3a", 0, 0, 0.3054], ["Se", "3a", 0, 0, 0.5279]], "relaxed_in": "r²SCAN", "starting_structure": "a calculated one from the Alexandria database"}, "values": {"mean_charges_e": {"Zn": 0.84, "Se": -0.84}, "mean_basin_volumes_Å3": {"Zn": 14.6, "Se": 30.9}}, "ground_state": {"method": "r²SCAN", "program": "our DFT code", "energy_above_hull_meV_per_atom": 0, "magnetic_order": "none"}, "run_times": {"this_property": ["Our DFT code, r²SCAN single point with Bader charges (6 atoms, 392 k-points): 14 s on 4 vCPUs (AMD EPYC)."]}}